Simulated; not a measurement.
{"formula": "C6H5ClN4", "space_group": "P2_1/c", "property": "orbital make-up of the electronic states", "method": {"name": "r²SCAN+rVV10, with Löwdin's projections of the states", "program": "our DFT code", "known_error": "In our tests on 61 crystals, our DFT code and VASP agreed within 0.05 eV on a centre and 1 point on a share nine times in ten, but another choice of orbitals often changes a share by 10 to 60% of itself, and typically moves a centre by 0.1 eV, or by 0.3 for an early metal's d and 0.7 for a metal's p."}, "notes": ["Our DFT code projects the states on free atoms' orbitals, made orthogonal by Löwdin's method, and our own script averages over energy, so counts and shares are approximate.", "A shell's centre is the mean energy of the middle 80% of its filled states, over all its element's atoms, and its marks are the means around their 10% and 90% points. Its count includes its share of the bonds, so a formally empty shell has one too.", "Energies are from the valence-band top, and states are counted down to −12 eV. A shell may have gaps between its marks, so its centre is a mean and needn't be a level. Weight in a distant band can pull a mark far out, and the centre too.", "The shares of the highest filled and the lowest empty state are means over any states that are degenerate with them. Those within 0.3 eV can differ, since a flatter band nearby can outweigh that state.", "The rest of the states lies in shells that aren't named, such as most elements' outer s, or in no orbital, as between the atoms.", "The remaining notes are on the crystal's structure and ground state.", "In a crystal of molecules, the gap in r²SCAN+rVV10 was typically 35 to 45% narrower than by G₀W₀ in our tests."], "caution": "Some of these results are doubtful; see the notes after them.", "structure": {"cell": {"a": 8.278, "b": 11.975, "c": 6.683, "beta": 90.68}, "sites": [["C", "4e", 0.0438, 0.1543, 0.2909], ["C", "4e", 0.0436, 0.557, 0.2618], ["C", "4e", 0.1669, 0.7358, 0.8011], ["C", "4e", 0.1987, 0.5669, 0.3334], ["C", "4e", 0.2101, 0.1448, 0.3773], ["C", "4e", 0.3957, 0.6858, 0.9057], ["H", "4e", 0.0102, 0.525, 0.754], ["H", "4e", 0.2069, 0.1714, 0.5339], ["H", "4e", 0.2539, 0.0592, 0.3692], ["H", "4e", 0.2927, 0.2004, 0.2991], ["H", "4e", 0.4962, 0.6334, 0.9498], ["N", "4e", 0.0171, 0.7435, 0.7292], ["N", "4e", 0.2542, 0.6444, 0.8382], ["N", "4e", 0.2607, 0.6711, 0.3502], ["N", "4e", 0.4086, 0.7035, 0.417], ["Cl", "4e", 0.3191, 0.0414, 0.9014]], "relaxed_in": "r²SCAN+rVV10", "starting_structure": "a measured one from the Crystallography Open Database"}, "values": {"filled_shells": {"C 2p": {"electrons_per_atom": 2.6, "centre_eV": -4.73, "lower_mark_eV": -9.1, "upper_mark_eV": -0.8}, "H 1s": {"electrons_per_atom": 0.7, "centre_eV": -4.9, "lower_mark_eV": -9.5, "upper_mark_eV": -2.8}, "N 2p": {"electrons_per_atom": 3.5, "centre_eV": -3.9, "lower_mark_eV": -10.0, "upper_mark_eV": -0.3}, "Cl 3p": {"electrons_per_atom": 5.0, "centre_eV": -3.06, "lower_mark_eV": -6.5, "upper_mark_eV": -1.3}}, "shares_within_0.3_eV_of_the_valence_band_top_percent": {"N 2p": 64, "C 2p": 25, "Cl 3p": 9, "H 1s": 1, "the rest": 1}, "shares_within_0.3_eV_of_the_conduction_band_bottom_percent": {"C 2p": 60, "N 2p": 28, "Cl 3p": 5, "H 1s": 3, "the rest": 5}, "shares_of_the_highest_filled_state_percent": {"N 2p": 67, "C 2p": 23, "Cl 3p": 8, "H 1s": 1, "the rest": 1}, "shares_of_the_lowest_empty_state_percent": {"C 2p": 59, "N 2p": 27, "H 1s": 4, "Cl 3p": 4, "the rest": 5}}, "ground_state": {"method": "r²SCAN+rVV10", "program": "our DFT code", "energy_above_hull_meV_per_atom": 314, "magnetic_order": "none"}, "notes_on_the_results": {"notes": ["What a shell has below the lowest energy that is counted, as in the 2s bands of N, O and F, is left out, so its count can be short. That limit may run through a band here, so the marks and centres of N 2p may depend on it."]}, "run_times": {"this_property": ["Our DFT code, r²SCAN+rVV10 single point with density of states (64 atoms, 36 k-points, 315-point k-mesh for the density of states): 2.4 min on 16 vCPUs (Intel Xeon)."]}}